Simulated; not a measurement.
{"formula": "CeMgPt", "space_group": "P-62m", "property": "magnetic ordering temperature, exchange couplings and magnons", "method": {"name": "r²SCAN linear response, with a classical Monte Carlo", "program": "The DFT code and UppASD 6.0.2"}, "notes": ["The spins are turned slightly, with all the electrons free to relax, and the energy is mapped on E = −Σ J e·e over pairs of unit vectors, so a positive J favours parallel spins.", "The response is on a k-mesh of 252 points, with 192 empty bands and a smearing of 0.1 eV.", "The Curie–Weiss temperature is much rougher than an ordering temperature, and can have the wrong sign where couplings compete.", "The remaining notes are on the crystal's structure and ground state.", "r²SCAN leaves the 4f electron of trivalent Ce at the Fermi level, which can make an insulator a metal. A partly filled 4f shell has several states in r²SCAN, and a calculation can end in one that is up to 0.1 eV per atom above the lowest.", "r²SCAN can give a metal moments that are too large, or that the real one lacks, and can choose the wrong order."], "caution": "Some of these results are doubtful; see the notes after them.", "structure": {"cell": {"a": 7.594, "c": 4.099}, "sites": [["Ce", "3f", 0.4158, 0, 0], ["Mg", "3g", 0.7637, 0, 0.5], ["Pt", "1a", 0, 0, 0], ["Pt", "2d", "1/3", "2/3", 0.5]], "relaxed_in": "r²SCAN", "starting_structure": "a measured one from the Crystallography Open Database"}, "values": {"curie_temperature_K": null}, "ground_state": {"method": "r²SCAN", "program": "dft", "energy_above_hull_meV_per_atom": 0, "magnetic_order": "ferromagnetic", "kind_of_order_is_decided_in_this_method": false}, "notes_on_the_results": {"notes": ["Because of the f moments of Ce, none of the figures below is given as a value.", "In this calculation it is a metal. Its spins are Ce 1.23 μB, with what they induce around them. Spin–orbit coupling is left out, and the functional describes the f moments of Ce badly, so what follows may be far from the truth.", "The chief couplings in meV, each with the first atom's number of such neighbours: Ce–Ce +1.61 (4 at 3.96 Å), +1.23 (2 at 4.10 Å), +0.41 (2 at 5.47 Å), +0.41 (8 at 5.70 Å), +0.12 (4 at 6.83 Å), +0.14 to +0.20 (6 at 7.59 Å).", "All of one atom's couplings add up to: Ce +14.0 meV. The model fades them out between 7 and 14 Å, and each sum is of the faded ones, though the chief couplings are given whole.", "In the model this order is stable against every small turn, so no spiral, canting or other order lies lower.", "In a classical Monte Carlo (UppASD) it orders at 43 K, against 54 K in mean field. The Curie–Weiss temperature is +54 K.", "Magnons, by UppASD's linear spin-wave theory without anisotropy: their band is 30 meV wide, and the stiffness D of ħω = Dq² is 81 meV Å², the geometric mean of three principal values that run from 62 to 92. That is an exchange stiffness A of 0.58 pJ/m. The higher magnons would be broadened by the electrons' spin flips.", "The remaining notes are on the crystal's structure and ground state.", "The magnetic order is undecided, since the lowest states are too close to rank with confidence."]}, "run_times": {"this_property": ["r²SCAN single point (18 atoms, 36 k-points, spin-polarised, light settings): 9.4 min on 16 vCPUs (AMD EPYC).", "r²SCAN single point with exchange couplings (18 atoms, 252 k-points, spin-polarised): 93 min on 32 vCPUs (Intel Xeon).", "UppASD, classical Heisenberg Monte Carlo temperature scan with the model's ground state and spin waves (6 spins and 510 couplings per cell, supercells of some thousands of spins): 29 s on 16 vCPUs (AMD EPYC).", "Together these used 52 vCPU-hours."]}}